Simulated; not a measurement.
{"formula": "SrSiO3", "space_group": "R-3c", "property": "Bader charges", "method": {"name": "r²SCAN, with Bader's analysis of the density", "program": "our DFT code", "known_error": "In our tests on over 100 crystals, our DFT code's and VASP's mean charges of an element differed by 0.01 e in the median, and by about 0.3 e at most, in perchlorates, where our DFT code's match a calculation with all the electrons."}, "notes": ["Sites are numbered by element in the order of the structure's list, and are given only where an element's atoms differ by 0.05 e or more.", "A Bader charge is not an oxidation state: in a salt it's usually smaller, and in an alloy it also counts how the atoms share the space.", "Our own script averages the atoms' charges, and gives any maximum of the density on a bond between two like atoms of a non-metal or metalloid to those atoms.", "The remaining notes are on the crystal's structure and ground state.", "The gap in r²SCAN is typically 20 to 30% too narrow, by our tests."], "caution": "The crystal's structure or ground state is in some doubt; see the notes after the results.", "values": {"mean_charges_e": {"Sr": 1.67, "Si": 3.31, "O": -1.66}, "charges_of_unlike_sites_e": {"O1": -1.71, "O2": -1.63}, "mean_basin_volumes_Å3": {"Sr": 17.9, "Si": 2.9, "O": 17.7}}, "structure": {"cell": {"a": 7.027, "c": 31.053}, "sites": [["Sr", "6b", 0, 0, 0], ["Sr", "12c", 0, 0, 0.1614], ["Si", "18e", 0.253, 0, 0.25], ["O", "18e", 0.7871, 0, 0.25], ["O", "36f", 0.002, 0.3643, 0.2951]], "relaxed_in": "r²SCAN", "starting_structure": "a calculated one from the Open Quantum Materials Database"}, "ground_state": {"method": "r²SCAN", "program": "our DFT code", "energy_above_hull_meV_per_atom": 83, "magnetic_order": "none"}, "notes_on_the_results": {"notes": ["The remaining notes are on the crystal's structure and ground state.", "The crystal's relaxation began in space group C2/c with 30 atoms in the primitive cell, and ended within 0.03 Å of the higher symmetry of space group R-3c.", "The crystal lies 83 meV per atom above another structure of this formula, a measured one (COD 2006166) in space group C2/c."]}, "run_times": {"this_property": ["Our DFT code, r²SCAN single point with Bader charges (30 atoms, 98 k-points): 16 s on 16 vCPUs (AMD EPYC)."]}}